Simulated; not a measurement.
{"formula": "TlCaPS4", "space_group": "P2_1/m", "property": "electric field gradients and quadrupole couplings", "method": {"name": "r²SCAN+rVV10", "program": "dft", "known_error": "In our tests on 74 crystals, 83 quadrupole couplings of various elements lay typically 10% from the measured ones, and within 25% four times in five, though small ones can be far off."}, "notes": ["The gradients are for atoms at rest. Vzz is the tensor's principal value of largest size. A coupling is the size of eQVzz/h, for the isotope's tabulated quadrupole moment Q (Stone, IAEA, INDC(NDS)-0833, 2021). A site's number counts its element's sites in the structure's order.", "Spin–orbit coupling is left out, which can move the gradients at and beside Tl. In our tests it moved some heavy elements' by next to nothing, and Bi's in Bi₂Se₃ by over half.", "We haven't compared a gradient at Tl with measurement, so the known error doesn't cover it.", "The remaining notes are on the crystal's structure and ground state.", "The gap in r²SCAN+rVV10 is typically 20 to 30% too narrow, by our tests."], "structure": {"cell": {"a": 6.442, "b": 6.535, "c": 8.452, "beta": 107.7}, "sites": [["Tl", "2e", 0.2328, 0.25, 0.4302], ["Ca", "2e", 0.2625, 0.25, 0.9482], ["P", "2e", 0.7072, 0.25, 0.8136], ["S", "2e", 0.8875, 0.25, 0.0588], ["S", "2e", 0.8961, 0.25, 0.66], ["S", "4f", 0.4976, 0.5019, 0.2296]], "relaxed_in": "r²SCAN+rVV10", "starting_structure": "a calculated one from the Alexandria database"}, "values": {"sites": {"Tl": {"Vzz_1e21_V_per_m2": 6.26, "asymmetry": 0.43}, "Ca": {"Vzz_1e21_V_per_m2": 1.7, "asymmetry": 0.67, "isotope": "43Ca", "quadrupole_coupling_size_MHz": 1.68, "highest_NQR_line_MHz": 0.343}, "P": {"Vzz_1e21_V_per_m2": -0.44, "asymmetry": 0.2}, "S1": {"Vzz_1e21_V_per_m2": 18.4, "asymmetry": 0.01, "Vzz_axis": "towards a neighbouring P", "isotope": "33S", "quadrupole_coupling_size_MHz": 30.8, "highest_NQR_line_MHz": 15.4}, "S2": {"Vzz_1e21_V_per_m2": 18.0, "asymmetry": 0.03, "Vzz_axis": "towards a neighbouring P", "isotope": "33S", "quadrupole_coupling_size_MHz": 30.2, "highest_NQR_line_MHz": 15.1}, "S3": {"Vzz_1e21_V_per_m2": 16.9, "asymmetry": 0.06, "Vzz_axis": "towards a neighbouring P", "isotope": "33S", "quadrupole_coupling_size_MHz": 28.3, "highest_NQR_line_MHz": 14.2}}}, "ground_state": {"method": "r²SCAN+rVV10", "program": "dft", "energy_above_hull_meV_per_atom": 0, "magnetic_order": "none"}, "notes_on_the_results": {"notes": ["By Löwdin's projections, S1's p orbital along the axis of Vzz holds 1.19 electrons, and the two across it 1.74 each on average; S2's p orbital along the axis of Vzz holds 1.19 electrons, and the two across it 1.72 each on average; S3's p orbital along the axis of Vzz holds 1.20 electrons, and the two across it 1.70 each on average. These counts move charge from anions to cations, so they compare only between sites with like neighbours, and to about 0.03 electron. In our tests such counts followed large changes of a gradient, but not always those of about 10%."]}, "run_times": {"this_property": ["r²SCAN+rVV10 single point with electric field gradients (14 atoms, 120 k-points): 12 s on 16 vCPUs (Intel Xeon).", "r²SCAN+rVV10 single point (14 atoms, 120 k-points): 14 s on 16 vCPUs (Intel Xeon).", "Together these used 6.9 vCPU-minutes."]}}